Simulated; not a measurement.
{"formula": "VOF3", "space_group": "Pca2_1", "property": "Bader charges", "method": {"name": "r²SCAN+rVV10, with Bader's analysis of the density", "program": "our DFT code", "known_error": "In our tests on over 100 crystals, our DFT code's and VASP's mean charges of an element differed by 0.01 e in the median, and by about 0.3 e at most, in perchlorates, where our DFT code's match a calculation with all the electrons."}, "notes": ["Sites are numbered by element in the order of the structure's list, and are given only where an element's atoms differ by 0.05 e or more.", "A Bader charge is not an oxidation state: in a salt it's usually smaller, and in an alloy it also counts how the atoms share the space.", "Our own script averages the atoms' charges, and gives any maximum of the density on a bond between two like atoms of a non-metal or metalloid to those atoms.", "The remaining notes are on the crystal's structure and ground state.", "In our tests on thirteen oxides of pentavalent V, the gap in r²SCAN was from 13% narrower than the measured one to 30% wider, and more often wider."], "caution": "The crystal's structure or ground state is in some doubt; see the notes after the results.", "structure": {"cell": {"a": 7.087, "b": 4.869, "c": 8.077}, "sites": [["V", "4a", -0.0194, 0.03, 0], ["O", "4a", 0.0486, 0.8516, 0.3219], ["F", "4a", 0.0843, 0.72, 0.641], ["F", "4a", 0.0703, 0.7009, 0.9792], ["F", "4a", 0.2602, 0.1406, 0.5355]], "relaxed_in": "r²SCAN+rVV10", "starting_structure": "a calculated one from the Materials Project"}, "values": {"mean_charges_e": {"V": 2.43, "O": -0.66, "F": -0.59}, "charges_of_unlike_sites_e": {"F1": -0.54, "F2": -0.55, "F3": -0.66}, "mean_basin_volumes_Å3": {"V": 6.7, "O": 16.7, "F": 14.4}}, "ground_state": {"method": "r²SCAN+rVV10", "program": "our DFT code", "energy_above_hull_meV_per_atom": 49, "magnetic_order": "none"}, "notes_on_the_results": {"notes": ["The basins leave out 4% of the cell, where the density is under 0.001 electrons per bohr³.", "The remaining notes are on the crystal's structure and ground state.", "The crystal lies 49 meV per atom above another structure of this formula, one from our own calculations in space group P2_1/c.", "Another structure of this formula, one from the Materials Project in space group P2_1/c, lies 32 meV per atom below the crystal."]}, "run_times": {"this_property": ["Our DFT code, r²SCAN+rVV10 single point with Bader charges (20 atoms, 144 k-points): 14 s on 16 vCPUs (Intel Xeon)."]}}